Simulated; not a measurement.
{"what": "The passage of one Zn atom through monolayer GaSe with one Se vacancy in the upper face.", "series": ["Metals through monolayer GaSe with one Se vacancy in the upper face (the metal changes)", "Zn through openings in monolayer GaSe (the opening changes)", "Zn through sheets with one chalcogen vacancy in the upper face (the sheet changes)"], "method": "Plane-wave PAW DFT in our DFT code, with a smooth cutoff about 450 eV, Gaussian smearing of 0.01 eV, a dipole correction and a search for lower electronic states at each minimum and top. Structures, and every value that names no other method, are from r²SCAN+rVV10 on Γ alone, at its own lattice constant. The values of HSE06+rVV10, rev-vdW-DF2, RPBE are single points at those structures, and not their own minima or saddles. HSE06's rVV10 has our DFT code's own fitted damping. RPBE has no dispersion. Each value under energies includes the change that r²SCAN+rVV10 gave on a Γ-centred 3×3 k-mesh. The periodic cell is neutral, with one guest, and the sheet free-standing, with no substrate, metal film or field. Energies are static, with no zero-point or thermal terms, and with collinear spin and no spin–orbit coupling.", "search": "The learned potential PET-MAD-S 1.6 proposed the structures: it dropped the atom on up to ten spots of each face (or of one, where they're alike) and put it at 16 random places in the sheet, all within 2.8 Å of the defect's middle, and relaxed 5 ways through, of which 3 had their minima relaxed in DFT. The minima and tops given here were then relaxed in r²SCAN+rVV10, with every atom free and the cell fixed, the tops by a climbing elastic band. The atom was also dropped into the widest channel in r²SCAN+rVV10 itself. The path is the lowest over all those hops, which may be joined through copies by symmetry. Hops that looked far lower than the highest weren't climbed. No path was tried on which the atom stays behind in place of one of the sheet's, so a lower route may exist. The landings and the path were chosen on the coarser k-mesh. In choosing the deepest minimum, one more within 0.15 eV of the lowest was also compared on the finer one.", "lab_check": "The barriers are unchecked, as we found no measured one for a metal's passage through a known opening. Against related measurements, mostly on supported sheets or bulk crystals, r²SCAN+rVV10 missed two of our marks. Taking a top under the free atom's energy plus 0.3 eV as passable, it gave 4 of 5 reported outcomes (3 of them inferred with DFT's help), but not the only one that was blocked, Au at bilayer silica. For K on graphene it gave a binding 46% (0.46 eV) stronger, and a height just over 7% lower, than those on graphite, against marks of 25% and 7%. It met our marks on 6 bond lengths in graphene's holes (1.2% off on average; 4 are EXAFS fits of N-doped carbon powders) and on adatoms' sites and magnetism (5 of 6 right, but not Co's site).", "known_errors": "The search can miss a lower path or minimum. A second one, with other random starts and twice the effort, moved 5 of 58 random cases' barriers by over 0.1 eV: one down by 0.4 eV (53%), and four up by 8 to 14%. Another learned potential led DFT to a barrier over 0.1 eV lower in 2 of 27 (by 4 to 5%), and to such a deeper minimum in 1 of 28 (by 7% of its binding). Cells about twice as large moved 10 barriers by 0.05 eV on average (1.5% of their mean, but 45% of the smallest), and their binding energies by up to 7%, though the cases that depend most on the k-mesh weren't among them. In 4 cases VASP, on the same structures, differed by up to 0.02 eV in the barrier (at most 8%) and up to 0.13 eV in the binding energy (29% of that one).", "definitions": "A minimum counts if the guest has pulled none of the sheet's atoms from its place and lies within 3.6 Å of the defect's axis, or else only where no other was found. A landing is the lowest such one that an atom dropped from that side relaxed into, which can lie within the sheet, or at which the proposed paths stopped at over 2.9 Å from the middle on that side, if the way from there has the same top. A barrier is the path's top over that landing, so it leaves out the energy to get away again afterwards. The binding energy is the free atom's and the empty sheet's, less that of the deepest minimum that counts, which needn't lie on the path. A height is over the sheet's middle plane, as that lies about the atom. The solid metal is hcp Zn. An atom is out of its place if it has lost over half of its bonds or, except at a landing, if the guest has taken its site. Such exchanges weren't searched for, and can lie much deeper.", "doubts": ["Some of these results are doubtful; see the notes after them."], "empty_sheet": {"cell": "Ga32Se31", "unstrained_lattice_constant_A": 3.751, "faces_are_alike": false, "widest_straight_channel_radius_to_the_nuclei_A": 2.03, "cell_moment_muB": {"r²SCAN+rVV10": 0.0, "HSE06+rVV10": 0.0, "rev-vdW-DF2": 0.0, "RPBE": 0.0}, "highest_filled_and_lowest_empty_level_from_the_upper_vacuum_eV": {"r²SCAN+rVV10": [-5.81, -3.96], "HSE06+rVV10": [-6.02, -3.8]}, "about": "This is the lowest form that was found from starts near the plain cut. One whose atoms have hopped to other sites could be lower.", "largest_move_as_the_opening_relaxed_A": 0.32}, "free_atom_moment_muB": {"r²SCAN+rVV10": 0.0, "HSE06+rVV10": 0.0, "rev-vdW-DF2": 0.0, "RPBE": 0.0}, "outcome": "A trap lies on the path, out of which the atom has to climb about 2.2 eV in r²SCAN+rVV10, more than the barrier from above. On the way from below the atom meets a trap, out of which it has to climb about 1.4 eV in r²SCAN+rVV10, more than the barrier from that side.", "energies": {"barrier_from_above_eV": {"r²SCAN+rVV10": 1.16, "HSE06+rVV10": 1.28, "rev-vdW-DF2": 1.16, "RPBE": 1.33}, "barrier_from_below_eV": {"r²SCAN+rVV10": 1.01, "HSE06+rVV10": 1.13, "rev-vdW-DF2": 1.04, "RPBE": 1.27}, "binding_energy_eV": {"r²SCAN+rVV10": 0.96, "HSE06+rVV10": 0.72, "rev-vdW-DF2": 0.11, "RPBE": -0.42}, "top_over_the_free_atom_eV": {"r²SCAN+rVV10": 0.89, "HSE06+rVV10": 0.97, "rev-vdW-DF2": 0.94, "RPBE": 1.39}, "top_over_the_deepest_minimum_eV": {"r²SCAN+rVV10": 1.85, "HSE06+rVV10": 1.69, "rev-vdW-DF2": 1.05, "RPBE": 0.97}, "deepest_minimum_over_the_solid_metal_eV": {"r²SCAN+rVV10": 0.72}, "top_over_the_solid_metal_eV": {"r²SCAN+rVV10": 2.58}, "deepest_minimum_over_an_adatom_on_the_perfect_sheet_eV": {"r²SCAN+rVV10": -0.83, "HSE06+rVV10": -0.55, "rev-vdW-DF2": 0.0, "RPBE": 0.31}, "top_over_an_adatom_on_the_perfect_sheet_eV": {"r²SCAN+rVV10": 1.02, "HSE06+rVV10": 1.13, "rev-vdW-DF2": 1.05, "RPBE": 1.27}}, "landing_from_above": {"height_A": 4.54, "nearest_neighbours_A": {"Ga": [3.73, 3.73, 3.79]}, "guest_hirshfeld_moment_muB": 0.0, "guest_bader_charge_e": 0.01, "largest_move_of_a_sheet_atom_A": 0.02, "cell_moment_muB": {"r²SCAN+rVV10": 0.0, "HSE06+rVV10": 0.0, "rev-vdW-DF2": 0.0, "RPBE": 0.0}, "highest_filled_and_lowest_empty_level_from_the_upper_vacuum_eV": {"r²SCAN+rVV10": [-5.66, -4.01], "HSE06+rVV10": [-5.78, -3.83]}}, "landing_from_below": {"height_A": -5.35, "nearest_neighbours_A": {"Se": [3.68, 3.68, 3.68]}, "guest_hirshfeld_moment_muB": 0.0, "guest_bader_charge_e": 0.03, "largest_move_of_a_sheet_atom_A": 0.01, "cell_moment_muB": {"r²SCAN+rVV10": 0.0, "HSE06+rVV10": 0.0, "rev-vdW-DF2": 0.0, "RPBE": 0.0}, "highest_filled_and_lowest_empty_level_from_the_upper_vacuum_eV": {"r²SCAN+rVV10": [-5.61, -3.96], "HSE06+rVV10": [-5.77, -3.8]}}, "deepest_minimum": {"height_A": 1.64, "nearest_neighbours_A": {"Ga": [2.41, 2.41, 2.41]}, "guest_hirshfeld_moment_muB": 0.42, "guest_bader_charge_e": 0.03, "largest_move_of_a_sheet_atom_A": 0.51, "cell_moment_muB": {"r²SCAN+rVV10": 2.0, "HSE06+rVV10": 2.0, "rev-vdW-DF2": 2.0, "RPBE": 2.0}, "highest_filled_and_lowest_empty_level_from_the_upper_vacuum_eV": {"r²SCAN+rVV10": [-5.04, -4.27], "HSE06+rVV10": [-5.27, -4.15]}}, "top_of_the_path": {"height_A": -3.77, "nearest_neighbours_A": {"Se": [2.43, 2.46, 2.47], "Ga": [2.69]}, "guest_hirshfeld_moment_muB": 0.0, "guest_bader_charge_e": 0.66, "largest_move_of_a_sheet_atom_A": 0.56, "cell_moment_muB": {"r²SCAN+rVV10": 0.0, "HSE06+rVV10": 0.0, "rev-vdW-DF2": 0.0, "RPBE": 0.0}, "highest_filled_and_lowest_empty_level_from_the_upper_vacuum_eV": {"r²SCAN+rVV10": [-5.15, -4.53], "HSE06+rVV10": [-5.27, -4.46]}, "energy_of_bending_the_sheet_alone_eV": 1.85}, "lower_minimum_with_an_atom_of_the_sheet_out_of_its_place": {"under_the_deepest_that_counts_eV": 0.45, "height_A": 1.28, "from_the_axis_A": 2.59, "nearest_neighbours_A": {"Se": [2.39, 2.39], "Ga": [2.48, 2.54]}, "sheet_bonds_opened": ["Ga–Se from 2.50 to 4.15 Å", "Ga–Se from 2.50 to 4.15 Å"], "sheet_bonds_made": ["Ga–Ga from 3.21 to 2.43 Å", "Ga–Ga from 3.21 to 2.43 Å"]}, "path": {"about": "From above to below, in r²SCAN+rVV10, without the finer mesh. Energies count from the landing from above, and the images' include the smearing's entropy.", "steps": [{"minimum_eV": 0.0, "height_A": 4.54, "nearest_neighbours_A": {"Ga": [3.73, 3.73, 3.79]}}, {"hop": "climbed", "top_eV": 0.13, "images_height_A": [4.54, 4.53, 4.27, 3.88, 3.43, 2.8, 2.19, 1.78, 1.64], "images_eV": [0.0, 0.0, 0.03, 0.09, 0.13, -0.07, -0.34, -0.13, -0.47], "images_cell_moment_muB": [0.0, 0.0, 0.0, 0.0, 0.0, 0.0, 0.0, 2.0, 2.0], "its_dips_relaxed": [{"minimum_eV": -0.37, "height_A": 1.84, "nearest_neighbours_A": {"Ga": [2.3, 2.46, 2.46]}}]}, {"minimum_eV": -0.47, "height_A": 1.64, "nearest_neighbours_A": {"Ga": [2.41, 2.41, 2.41]}}, {"hop": "climbed", "top_eV": 0.59, "images_height_A": [1.64, 0.68, 0.24, -0.14, -0.88, -1.48, -1.43, -1.48, -1.28], "images_eV": [-0.47, -0.33, -0.09, 0.19, 0.59, 0.22, 0.07, -0.37, -0.84], "images_cell_moment_muB": [2.0, 2.0, 0.0, 0.0, 0.0, 0.0, 0.0, 0.0, 0.0]}, {"minimum_eV": -0.84, "height_A": -1.28, "nearest_neighbours_A": {"Se": [2.41, 2.41, 2.43], "Ga": [2.54]}}, {"hop": "climbed", "images_height_A": [-1.28, -1.47, -1.73, -3.12, -3.77, -5.11, -6.0, -6.15, -5.35], "images_eV": [-0.84, 0.11, 0.16, 1.07, 1.33, 0.15, 0.17, 0.18, 0.13], "images_cell_moment_muB": [0, 0, 0, 0, 0, 0, 0, 0, 0]}, {"minimum_eV": 0.13, "height_A": -5.35, "nearest_neighbours_A": {"Se": [3.68, 3.68, 3.68]}}], "crosses_this_far_from_the_axis_A": 0.6, "higher_paths_tops_eV": [1.44]}, "structures": {"about": "Cartesian positions in Å, from r²SCAN+rVV10, of the guest and of 24 of the sheet's atoms about its way.", "cell": [[15.003, 0.0, 0.0], [-7.501, 12.993, 0.0], [0.0, 0.0, 19.0]], "empty": ["Ga -1.61 0.93 1.16", "Ga -1.81 1.04 -1.29", "Se 0.00 0.00 -2.59", "Se -1.82 3.13 2.33", "Se -1.87 3.25 -2.37", "Ga 0.00 -1.85 1.16", "Ga 0.00 -2.09 -1.29", "Se 1.80 -3.14 2.33", "Se 1.88 -3.25 -2.37", "Ga 1.61 0.93 1.16", "Ga 1.81 1.04 -1.29", "Se 3.62 0.01 2.33", "Se 3.75 -0.01 -2.37", "Ga 0.00 4.33 1.22", "Ga 0.00 4.34 -1.21", "Se 1.82 3.13 2.33", "Se 1.87 3.25 -2.37", "Ga 3.75 -2.16 1.22", "Ga 3.76 -2.17 -1.21", "Ga 5.58 1.08 1.24", "Ga 5.61 1.08 -1.19", "Ga 3.73 4.29 1.24", "Se -3.62 0.01 2.33", "Se -1.80 -3.14 2.33"], "landing_from_above": ["Zn 0.07 -0.03 4.41", "Ga -1.60 0.92 1.14", "Ga -1.81 1.05 -1.31", "Se 0.00 0.00 -2.60", "Se -1.81 3.12 2.33", "Se -1.87 3.26 -2.37", "Ga 0.00 -1.84 1.15", "Ga 0.00 -2.09 -1.30", "Se 1.79 -3.13 2.33", "Se 1.89 -3.25 -2.37", "Ga 1.60 0.92 1.15", "Ga 1.81 1.05 -1.30", "Se 3.61 0.01 2.33", "Se 3.76 -0.01 -2.37", "Ga 0.00 4.32 1.22", "Ga 0.00 4.34 -1.21", "Se 1.81 3.12 2.33", "Se 1.87 3.26 -2.37", "Ga 3.74 -2.16 1.22", "Ga 3.76 -2.17 -1.21", "Ga 5.58 1.08 1.24", "Ga 5.61 1.08 -1.19", "Ga 3.73 4.29 1.24", "Se -3.61 0.01 2.33", "Se -1.79 -3.13 2.33"], "landing_from_below": ["Zn 2.05 -1.18 -5.40", "Ga -1.62 0.93 1.16", "Ga -1.81 1.05 -1.29", "Se -0.01 0.00 -2.59", "Se -1.82 3.13 2.33", "Se -1.87 3.25 -2.37", "Ga 0.00 -1.85 1.15", "Ga 0.00 -2.09 -1.30", "Se 1.80 -3.14 2.33", "Se 1.88 -3.26 -2.37", "Ga 1.60 0.92 1.15", "Ga 1.81 1.04 -1.30", "Se 3.62 0.01 2.33", "Se 3.76 0.00 -2.37", "Ga 0.00 4.32 1.22", "Ga 0.00 4.34 -1.21", "Se 1.82 3.12 2.33", "Se 1.87 3.25 -2.37", "Ga 3.75 -2.16 1.21", "Ga 3.76 -2.17 -1.22", "Ga 5.58 1.09 1.24", "Ga 5.62 1.09 -1.19", "Ga 3.73 4.29 1.24", "Se -3.62 0.01 2.33", "Se -1.80 -3.13 2.33"], "deepest_minimum": ["Zn 0.00 0.00 1.72", "Ga -2.04 1.18 1.22", "Ga -1.95 1.13 -1.22", "Se 0.00 0.00 -2.23", "Se -1.90 3.29 2.42", "Se -1.87 3.27 -2.41", "Ga 0.00 -2.36 1.22", "Ga 0.00 -2.25 -1.22", "Se 1.91 -3.29 2.42", "Se 1.90 -3.26 -2.41", "Ga 2.04 1.18 1.22", "Ga 1.95 1.13 -1.22", "Se 3.80 0.00 2.42", "Se 3.77 -0.02 -2.41", "Ga 0.00 4.31 1.22", "Ga 0.00 4.32 -1.22", "Se 1.90 3.29 2.42", "Se 1.87 3.27 -2.41", "Ga 3.74 -2.16 1.22", "Ga 3.74 -2.16 -1.22", "Ga 5.64 1.08 1.21", "Ga 5.62 1.07 -1.23", "Ga 3.75 4.34 1.21", "Se -3.80 0.00 2.42", "Se -1.91 -3.29 2.42"], "top_of_the_path": ["Zn 1.99 1.14 -3.56", "Ga -1.61 0.58 1.26", "Ga -1.82 1.07 -1.18", "Se 0.15 0.08 -2.38", "Se -1.78 2.99 2.25", "Se -1.88 3.23 -2.34", "Ga -0.31 -1.72 1.25", "Ga 0.01 -2.12 -1.19", "Se 1.69 -3.04 2.24", "Se 1.86 -3.25 -2.35", "Ga 1.56 0.93 1.57", "Ga 2.13 1.23 -0.87", "Se 3.77 0.01 2.46", "Se 3.94 -0.06 -2.65", "Ga 0.05 4.23 1.22", "Ga 0.01 4.32 -1.23", "Se 1.90 3.28 2.47", "Se 1.91 3.43 -2.62", "Ga 3.68 -2.07 1.21", "Ga 3.74 -2.14 -1.24", "Ga 5.55 1.07 1.18", "Ga 5.65 1.10 -1.27", "Ga 3.71 4.28 1.19", "Se -3.77 -0.06 2.42", "Se -1.94 -3.24 2.42"]}, "notes_on_the_results": {"doubts": ["The finer k-mesh moved r²SCAN+rVV10's binding energy from 0.73 to 0.96 eV, so it probably depends on the cell's size too."]}, "run_times": ["relaxation with r²SCAN+rVV10 in our DFT code (4 atoms): 10 s on 8 vCPUs (AMD EPYC).", "starting structures, relaxed by the learned potential PET-MAD-S 1.6 (63 atoms): 33 s on 4 vCPUs (AMD EPYC).", "r²SCAN+rVV10 relaxations in our DFT code, with searches for lower electronic states, 31 runs (63 to 64 atoms): 45 to 481 s each on 16 vCPUs (AMD EPYC, Intel Xeon, Intel Xeon 6975P-C).", "a search for resting places and paths, by the learned potential PET-MAD-S 1.6 (64 atoms): 802 s on 8 vCPUs (Intel Xeon).", "r²SCAN+rVV10 climbing elastic band in our DFT code, with a search for lower electronic states at its top, 8 runs (64 atoms): 590 to 4,044 s each on 16 vCPUs (AMD EPYC, Intel Xeon).", "single points in our DFT code, with searches for lower electronic states, by r²SCAN+rVV10, rev-vdW-DF2, RPBE, 7 runs (1 to 64 atoms): 27 to 949 s each on 16 vCPUs (AMD EPYC, Intel Xeon).", "HSE06+rVV10 single point in our DFT code, started from r²SCAN+rVV10's, with searches for lower electronic states, 4 runs (64 atoms): 30 to 36 s each on one H100.", "single points in our DFT code, with searches for lower electronic states, by r²SCAN+rVV10 (63 atoms): 60 s on 16 vCPUs (AMD EPYC).", "HSE06+rVV10 single point in our DFT code, started from r²SCAN+rVV10's, with searches for lower electronic states, 2 runs (1 to 63 atoms): 12 to 31 s each on one H200.", "r²SCAN+rVV10 relaxation of the solid metal in our DFT code (2 atoms): 20 s on 8 vCPUs (AMD EPYC)."]}